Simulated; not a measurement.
{"formula": "SrAg2O2", "space_group": "I4_1/amd", "property": "spin–orbit splittings at the band edges", "method": {"name": "r²SCAN with spin–orbit coupling", "program": "dft", "known_error": "In our tests on 11 semiconductors with no atom heavier than tellurium, r²SCAN's split-off energies were typically 5% under the measured ones (in Carrier and Wei, arXiv:cond-mat/0403409), while its gaps are usually too narrow, and its spin splittings have had only one test against measurement (Sakano et al., arXiv:1205.3005)."}, "notes": ["The bands, and so the gap, were made self-consistent with spin–orbit coupling, with no atom moved.", "The crystal has an inversion, which with time reversal keeps every level twofold, so no band's spins are split.", "The remaining notes are on the crystal's structure and ground state.", "r²SCAN puts Cu's and Ag's filled d levels too high, so such a compound's gap is typically 0.8 to 1.5 eV too narrow, and can close."], "values": {"r²SCAN_gap_without_the_coupling_eV": 1.79, "r²SCAN_gap_with_the_coupling_eV": 1.77, "valence_top_at": "Γ", "conduction_bottom_at": "Γ", "valence_spin_splitting_meV": 0, "valence_spin_splitting_coefficient_α_eV_Å": 0, "conduction_spin_splitting_meV": 0, "conduction_spin_splitting_coefficient_α_eV_Å": 0}, "structure": {"origin_choice": 2, "cell": {"a": 5.613, "c": 10.589}, "sites": [["Ag", "8c", 0, 0, 0], ["Sr", "4b", 0, 0.25, 0.375], ["O", "8e", 0, 0.25, 0.1464]], "relaxed_in": "r²SCAN", "starting_structure": "a calculated one, made by putting other elements into a structure from the Materials Project or the Crystallography Open Database and relaxing it with the learned potential PET-OMat"}, "ground_state": {"method": "r²SCAN", "program": "dft", "energy_above_hull_meV_per_atom": 49, "magnetic_order": "none"}, "notes_on_the_results": {"notes": ["Without the coupling, neither edge is a threefold level that lies clear of the other bands, so no split-off energy is given.", "The remaining notes are on the crystal's structure and ground state.", "The crystal's relaxation began in space group C2/c with 10 atoms in the primitive cell, and ended within 0.03 Å of the higher symmetry of space group I4_1/amd."]}, "run_times": {"this_property": ["r²SCAN+SOC single point with band energies (10 atoms, 60 k-points, with a search for the band edges over many further k-points): 14 s on 16 vCPUs (AMD EPYC)."]}}